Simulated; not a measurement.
{"formula": "CuP2", "space_group": "P2_1/c", "property": "relaxed structure and ground state", "method": {"name": "PBE", "program": "VASP 6.6.1", "in_general": "The crystal is relaxed with density functional theory in VASP, a plane-wave PAW code, using PBE, a GGA functional, with spin. DFT starts from a learned potential's guess (PET-MAD or PET-OMat) where that lies near the starting structure, and from the starting structure too where the guess goes far. A few collinear magnetic orders are tried wherever a moment survives, and the relaxation keeps the starting symmetry unless such an order lowers it. All this is at 0 K, for perfectly ordered crystals, without zero-point energy, spin–orbit coupling, a Hubbard U or long-range dispersion forces. VASP gives the energies, forces and stresses, and our own optimiser moves the atoms and the cell, with the stress corrected for the finite cutoff."}, "structure": {"cell": {"a": 5.811, "b": 4.833, "c": 7.553, "beta": 112.55}, "sites": [["Cu", "4e", 0.1477, 0.0378, 0.4198], ["P", "4e", 0.2455, 0.7222, 0.6993], ["P", "4e", 0.4066, 0.1155, 0.0806]], "relaxed_in": "PBE", "starting_structure": "a measured one from the Crystallography Open Database", "before_relaxation": {"space_group": "P2_1/c", "cell": {"a": 5.802, "b": 4.807, "c": 7.525, "beta": 112.68}, "sites": [["Cu", "4e", 0.1435, 0.0395, 0.4158], ["P", "4e", 0.2493, 0.7212, 0.6989], ["P", "4e", 0.4066, 0.1147, 0.0805]]}}, "values": {"volume_Å3_per_atom": 16.32, "density_g_per_cm3": 4.26, "formation_energy_eV_per_atom": -0.141, "band_gap_eV": 0.81, "least_direct_gap_eV": 0.86, "magnetic_order": "none"}, "measured": ["Measured at an unlisted temperature: a = 5.802 Å, b = 4.807 Å, c = 7.525 Å and β = 112.68° (Acta Chemica Scandinavica 19, 229, 1965; COD 1541349). The relaxed volume is 1.2% larger. In the measured cell, the relaxed fractional coordinates put every atom within 0.04 Å of its measured place."], "notes_on_the_results": {"notes": ["Relaxed CuP₂: space group P2_1/c, 12 atoms in the primitive cell, 16.32 Å³ per atom, 4.26 g/cm³", "Neighbours: Cu has 4 P at 2.27 to 2.49 Å and 1 Cu at 2.48 Å [CuP₄, with angles of 96 to 119°]. P1 has 2 P at 2.21 and 2.23 Å and 3 Cu (1 at 2.32, 1 at 2.41 and 1 at 2.49 Å). P2 has 3 P (1 at 2.21, 1 at 2.22 and 1 at 2.23 Å) and 1 Cu at 2.27 Å.", "Formation energy: −0.141 eV per atom, from fcc Cu (space group Fm-3m) and black P (space group Cmce; measured enthalpies start from red P or else from white P, which lies higher).", "Magnetism: no moments survive from a start with parallel spins.", "Band gap (PBE): 0.81 eV, indirect, from a point near k = (0, 0.33, 0) to a point near k = (0.08, 0, 0.19). The least direct gap is 0.86 eV, at a point near k = (0.01, 0, 0.19). Here k is in the reciprocal axes of the conventional cell."]}, "run_times": {"this_calculation": ["VASP, PBE single point, 2 runs (12 atoms): 22 s (24 k-points, spin-polarised, light settings) and 36 s (96 k-points) on 16 vCPUs.", "The learned potential PET-OMat, finite-difference Hessian to precondition DFT's relaxation, 2 runs (12 atoms): 9 to 12 s each on 4 vCPUs.", "VASP, PBE relaxation, 2 runs (12 atoms): 36 s (24 k-points, 3 steps) and 50 s (96 k-points, 2 steps) on 16 vCPUs (AMD EPYC).", "VASP, PBE single point with band energies (12 atoms, 96 k-points, bands at 256 k-points): 1.9 min on 16 vCPUs (Intel Xeon).", "Together these used 71 vCPU-minutes."]}}